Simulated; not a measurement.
{"formula": "Ga2S3", "space_group": "Cm", "property": "effective masses", "method": {"name": "r²SCAN+rVV10 without spin–orbit coupling or phonons, as the bare bands' conductivity masses, averaged over each edge's carriers at 300 K", "program": "The DFT code and BoltzTraP2 26.3.1", "known_error": "In our tests against HSE06 with spin–orbit coupling, r²SCAN's mean masses were 8% off for the electrons of 12 semiconductors and 13% off for the holes of nine, which were mostly too light."}, "notes": ["A carrier's mass is the harmonic mean over directions.", "The distance to the next band is the least at one k-point, among the states within 0.1 eV of the edge.", "Values are capped at 50 mₑ. A heavier mass is only rough, and the interpolation's noise can make it far too light.", "The remaining notes are on the crystal's structure and ground state.", "The gap in r²SCAN+rVV10 is typically 20 to 30% too narrow, by our tests."], "caution": "The crystal's structure or ground state is in some doubt; see the notes after the results.", "structure": {"cell": {"a": 15.758, "b": 3.666, "c": 8.907, "beta": 114.42}, "sites": [["Ga", "2a", 0, 0, 0], ["Ga", "2a", 0.0603, 0, 0.418], ["Ga", "2a", 0.296, 0, 0.6751], ["Ga", "2a", 0.6419, 0, 0.8133], ["S", "2a", 0.1999, 0, 0.4146], ["S", "2a", 0.2399, 0, 0.8783], ["S", "2a", 0.5289, 0, 0.5553], ["S", "2a", 0.5967, 0, 0.0264], ["S", "2a", 0.8942, 0, 0.7275], ["S", "2a", 0.9368, 0, 0.1767]], "relaxed_in": "r²SCAN+rVV10", "starting_structure": "a calculated one from the Alexandria database"}, "values": {"electron_mass_mₑ": 0.38, "electron_masses_by_direction_mₑ": {"along b": 0.23, "at 8° from the normal to the ab plane": 0.5, "at 8° from a": 0.65}, "electron_density_of_states_mass_mₑ": 0.39, "effective_density_of_conduction_states_at_300_K_per_cm3": 6.2e+18, "conduction_bottom_at": "Γ", "distance_to_the_next_conduction_band_eV": 0.22, "hole_mass_mₑ": 1.2, "hole_masses_by_direction_mₑ": {"along b": 0.44, "at 27° from the normal to the ab plane": 6.0, "at 5° from [10−1]": "over 50"}, "hole_density_of_states_mass_mₑ": 3.9, "effective_density_of_valence_states_at_300_K_per_cm3": 2e+20, "valence_top_at": "Γ", "distance_to_the_next_valence_band_eV": 0.07}, "ground_state": {"method": "r²SCAN+rVV10", "program": "dft", "energy_above_hull_meV_per_atom": 21, "magnetic_order": "none"}, "notes_on_the_results": {"notes": ["Holes, whose edge lies at Γ: 0.44 mₑ along b, 5.95 at 27° from the normal to the ab plane and 1300 at 5° from [10−1], with a harmonic mean of 1.23. Their density-of-states mass, with all bands and valleys, is 3.94 mₑ. At the edge's own wavevector, the next band lies 0.16 eV lower. Among the states within 0.1 eV of the edge, that vertical distance falls to about 0.07 eV.", "The remaining notes are on the crystal's structure and ground state.", "The crystal lies 21 meV per atom above another structure of this formula, a measured one (COD 8101056) in space group Cc."]}, "run_times": {"this_property": ["r²SCAN+rVV10 single point with band energies, 6 runs (10 atoms, 60 k-points): from 9 s (bands at 69 k-points) to 20 s (bands at 320 k-points) on 16 vCPUs (AMD EPYC), summing to 90 s.", "r²SCAN+rVV10 single point with band energies (10 atoms, 60 k-points, bands at 1 k-point): 9 s on 4 vCPUs (AMD EPYC).", "BoltzTraP2, band interpolation and Boltzmann transport (10 atoms, 4 bands, 596 irreducible k-points): 24 s on 4 vCPUs (AMD EPYC).", "Together these used 26 vCPU-minutes."]}}